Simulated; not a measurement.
{"formula": "Yb(OH)2Cl", "space_group": "Pnma", "property": "infrared spectrum", "method": {"name": "r²SCAN+rVV10, from the harmonic vibrations at Γ and the Born charges, with those charges from Berry phases, and with the electronic permittivity in HSE06", "program": "dft", "known_error": "In our tests of r²SCAN on 200 measured infrared and Raman lines of 41 crystals, half of the frequencies were within 1.6% and nine in ten within 7%, soft ones worst, but no intensity was compared with a measurement; none of those tests was on a magnet."}, "notes": ["In our tests HSE06's electronic permittivity was 5% below the measured one in MnO, and 7 to 25% below PBEsol+U's in four oxides.", "By symmetry, the optical modes are 12Ag + 6B1g + 12B2g + 6B3g, seen in Raman spectra alone; 11B1u + 5B2u + 11B3u, seen in infrared spectra alone; and 6Au, seen in neither.", "Only a few kinds of bond are examined in naming a mode's motion, so it may also stretch others.", "The lines are at their harmonic, transverse frequencies. Stability away from Γ wasn't calculated. Intensities are areas, averaged over directions and for a mole of the formula as it's written. A relative one has the largest as 100, and is null where symmetry forbids the line. Brackets give the direction of the field that is absorbed. Only the main shares of the kinetic energy are given.", "Harmonic stretches of bonds to H lie several per cent above the real ones.", "The values leave out spin–orbit coupling.", "The remaining notes are on the crystal's structure and ground state.", "r²SCAN binds trivalent Yb too weakly, by about 0.6 eV for each Yb atom beyond its usual error, and divalent YbCl₂ by 0.4, in our tests against measurement. It also puts Yb's filled 4f levels too high, which narrows the gap of a compound of divalent Yb or closes it.", "Beside the open 4f shell of trivalent Ce, Eu or Yb, the gap in r²SCAN+rVV10 usually opens at the 4f levels, and was 4 to 8 times too narrow in our tests on five oxides.", "r²SCAN+rVV10 can choose the wrong magnetic order, or give one to a crystal that really has none."], "caution": "Some of these results are doubtful; see the notes after them.", "values": {"infrared_active_lines": 27, "strongest_line_cm-1": 3678, "its_intensity_km_per_mol": 761, "total_intensity_km_per_mol": 3230, "highest_polar_longitudinal_frequency_cm-1": 3706, "lines": [{"frequency_cm-1": 35, "symmetry": "B3u (∥ a)", "relative_intensity": 0, "raman_active": false, "kinetic_energy": "Yb 83%"}, {"frequency_cm-1": 43, "symmetry": "Au", "relative_intensity": null, "raman_active": false, "kinetic_energy": "Yb 84%"}, {"frequency_cm-1": 70, "symmetry": "B1u (∥ c)", "relative_intensity": 0, "raman_active": false, "kinetic_energy": "Yb 78%"}, {"frequency_cm-1": 98, "symmetry": "B3g", "relative_intensity": null, "raman_active": true, "kinetic_energy": "Yb 75%, Cl 23%"}, {"frequency_cm-1": 100, "symmetry": "Ag", "relative_intensity": null, "raman_active": true, "kinetic_energy": "Yb 61%, Cl 35%"}, {"frequency_cm-1": 103, "symmetry": "B1g", "relative_intensity": null, "raman_active": true, "kinetic_energy": "Yb 94%"}, {"frequency_cm-1": 106, "symmetry": "B2g", "relative_intensity": null, "raman_active": true, "kinetic_energy": "Yb 93%"}, {"frequency_cm-1": 112, "symmetry": "Ag", "relative_intensity": null, "raman_active": true, "kinetic_energy": "Cl 68%, Yb 31%"}, {"frequency_cm-1": 112, "symmetry": "B1u (∥ c)", "relative_intensity": 6, "raman_active": false, "kinetic_energy": "Cl 84%"}, {"frequency_cm-1": 125, "symmetry": "B3g", "relative_intensity": null, "raman_active": true, "kinetic_energy": "Cl 76%, Yb 23%"}, {"frequency_cm-1": 125, "symmetry": "B2u (∥ b)", "relative_intensity": 17, "raman_active": false, "kinetic_energy": "Cl 84%, Yb 16%"}, {"frequency_cm-1": 139, "symmetry": "Au", "relative_intensity": null, "raman_active": false, "kinetic_energy": "Cl 95%"}, {"frequency_cm-1": 142, "symmetry": "B1g", "relative_intensity": null, "raman_active": true, "kinetic_energy": "Cl 95%"}, {"frequency_cm-1": 155, "symmetry": "B3u (∥ a)", "relative_intensity": 5, "raman_active": false, "kinetic_energy": "Cl 89%"}, {"frequency_cm-1": 156, "symmetry": "B2g", "relative_intensity": null, "raman_active": true, "kinetic_energy": "Yb 64%, Cl 34%"}, {"frequency_cm-1": 158, "symmetry": "Ag", "relative_intensity": null, "raman_active": true, "kinetic_energy": "Yb 90%"}, {"frequency_cm-1": 167, "symmetry": "B2g", "relative_intensity": null, "raman_active": true, "kinetic_energy": "Cl 66%, Yb 30%"}, {"frequency_cm-1": 193, "symmetry": "B3u (∥ a)", "relative_intensity": 15, "raman_active": false, "kinetic_energy": "Cl 79%"}, {"frequency_cm-1": 196, "symmetry": "Ag", "relative_intensity": null, "raman_active": true, "kinetic_energy": "Cl 82%"}, {"frequency_cm-1": 200, "symmetry": "B1u (∥ c)", "relative_intensity": 7, "raman_active": false, "kinetic_energy": "Cl 78%"}, {"frequency_cm-1": 230, "symmetry": "B2g", "relative_intensity": null, "raman_active": true, "kinetic_energy": "Cl 88%"}, {"frequency_cm-1": 265, "symmetry": "Au", "relative_intensity": null, "raman_active": false, "kinetic_energy": "O 83%", "motion": "shifts OH groups"}, {"frequency_cm-1": 266, "symmetry": "B2u (∥ b)", "relative_intensity": 28, "raman_active": false, "kinetic_energy": "O 84%", "motion": "shifts OH groups"}, {"frequency_cm-1": 287, "symmetry": "B3u (∥ a)", "relative_intensity": 0, "raman_active": false, "kinetic_energy": "O 84%", "motion": "shifts OH groups"}, {"frequency_cm-1": 288, "symmetry": "B1u (∥ c)", "relative_intensity": 21, "raman_active": false, "kinetic_energy": "O 80%", "motion": "shifts OH groups"}, {"frequency_cm-1": 320, "symmetry": "B3g", "relative_intensity": null, "raman_active": true, "kinetic_energy": "O 98%", "motion": "shifts OH groups"}, {"frequency_cm-1": 320, "symmetry": "B1g", "relative_intensity": null, "raman_active": true, "kinetic_energy": "O 98%", "motion": "shifts OH groups"}, {"frequency_cm-1": 320, "symmetry": "B2g", "relative_intensity": null, "raman_active": true, "kinetic_energy": "O 85%", "motion": "shifts OH groups"}, {"frequency_cm-1": 324, "symmetry": "Ag", "relative_intensity": null, "raman_active": true, "kinetic_energy": "O 81%", "motion": "shifts OH groups"}, {"frequency_cm-1": 327, "symmetry": "B2u (∥ b)", "relative_intensity": 9, "raman_active": false, "kinetic_energy": "O 92%", "motion": "shifts OH groups"}, {"frequency_cm-1": 329, "symmetry": "Au", "relative_intensity": null, "raman_active": false, "kinetic_energy": "O 92%", "motion": "shifts OH groups"}, {"frequency_cm-1": 362, "symmetry": "B1u (∥ c)", "relative_intensity": 9, "raman_active": false, "kinetic_energy": "O 86%", "motion": "shifts OH groups"}, {"frequency_cm-1": 368, "symmetry": "B3u (∥ a)", "relative_intensity": 0, "raman_active": false, "kinetic_energy": "O 84%", "motion": "shifts OH groups"}, {"frequency_cm-1": 381, "symmetry": "B3g", "relative_intensity": null, "raman_active": true, "kinetic_energy": "O 97%", "motion": "shifts OH groups"}, {"frequency_cm-1": 382, "symmetry": "B1g", "relative_intensity": null, "raman_active": true, "kinetic_energy": "O 97%", "motion": "shifts OH groups"}, {"frequency_cm-1": 385, "symmetry": "Ag", "relative_intensity": null, "raman_active": true, "kinetic_energy": "O 93%", "motion": "shifts OH groups"}, {"frequency_cm-1": 386, "symmetry": "B2g", "relative_intensity": null, "raman_active": true, "kinetic_energy": "O 93%", "motion": "shifts OH groups"}, {"frequency_cm-1": 396, "symmetry": "B3u (∥ a)", "relative_intensity": 5, "raman_active": false, "kinetic_energy": "O 83%", "motion": "shifts OH groups"}, {"frequency_cm-1": 406, "symmetry": "B1u (∥ c)", "relative_intensity": 0, "raman_active": false, "kinetic_energy": "O 82%", "motion": "shifts OH groups"}, {"frequency_cm-1": 423, "symmetry": "Ag", "relative_intensity": null, "raman_active": true, "kinetic_energy": "O 92%", "motion": "shifts OH groups"}, {"frequency_cm-1": 424, "symmetry": "B2g", "relative_intensity": null, "raman_active": true, "kinetic_energy": "O 92%", "motion": "shifts OH groups"}, {"frequency_cm-1": 446, "symmetry": "Ag", "relative_intensity": null, "raman_active": true, "kinetic_energy": "O 92%", "motion": "shifts OH groups"}, {"frequency_cm-1": 449, "symmetry": "B2g", "relative_intensity": null, "raman_active": true, "kinetic_energy": "O 90%", "motion": "shifts OH groups"}, {"frequency_cm-1": 464, "symmetry": "B3u (∥ a)", "relative_intensity": 4, "raman_active": false, "kinetic_energy": "O 88%", "motion": "shifts OH groups"}, {"frequency_cm-1": 472, "symmetry": "B1u (∥ c)", "relative_intensity": 0, "raman_active": false, "kinetic_energy": "O 88%", "motion": "shifts OH groups"}, {"frequency_cm-1": 602, "symmetry": "B2u (∥ b)", "relative_intensity": 81, "raman_active": false, "kinetic_energy": "H 95%", "motion": "turns OH groups"}, {"frequency_cm-1": 603, "symmetry": "Au", "relative_intensity": null, "raman_active": false, "kinetic_energy": "H 95%", "motion": "turns OH groups"}, {"frequency_cm-1": 626, "symmetry": "B1g", "relative_intensity": null, "raman_active": true, "kinetic_energy": "H 99%", "motion": "turns OH groups"}, {"frequency_cm-1": 628, "symmetry": "B3g", "relative_intensity": null, "raman_active": true, "kinetic_energy": "H 99%", "motion": "turns OH groups"}, {"frequency_cm-1": 750, "symmetry": "Ag", "relative_intensity": null, "raman_active": true, "kinetic_energy": "H 94%", "motion": "turns OH groups"}, {"frequency_cm-1": 755, "symmetry": "B1u (∥ c)", "relative_intensity": 52, "raman_active": false, "kinetic_energy": "H 91%", "motion": "turns OH groups"}, {"frequency_cm-1": 755, "symmetry": "Au", "relative_intensity": null, "raman_active": false, "kinetic_energy": "H 95%", "motion": "turns OH groups"}, {"frequency_cm-1": 761, "symmetry": "B2u (∥ b)", "relative_intensity": 1, "raman_active": false, "kinetic_energy": "H 95%", "motion": "turns OH groups"}, {"frequency_cm-1": 765, "symmetry": "B2g", "relative_intensity": null, "raman_active": true, "kinetic_energy": "H 94%", "motion": "turns OH groups"}, {"frequency_cm-1": 766, "symmetry": "B3u (∥ a)", "relative_intensity": 0, "raman_active": false, "kinetic_energy": "H 92%", "motion": "turns OH groups"}, {"frequency_cm-1": 769, "symmetry": "B1g", "relative_intensity": null, "raman_active": true, "kinetic_energy": "H 98%", "motion": "turns OH groups"}, {"frequency_cm-1": 772, "symmetry": "B3g", "relative_intensity": null, "raman_active": true, "kinetic_energy": "H 98%", "motion": "turns OH groups"}, {"frequency_cm-1": 827, "symmetry": "B3u (∥ a)", "relative_intensity": 8, "raman_active": false, "kinetic_energy": "H 92%", "motion": "turns OH groups"}, {"frequency_cm-1": 839, "symmetry": "B1u (∥ c)", "relative_intensity": 0, "raman_active": false, "kinetic_energy": "H 92%", "motion": "turns OH groups"}, {"frequency_cm-1": 850, "symmetry": "B2g", "relative_intensity": null, "raman_active": true, "kinetic_energy": "H 91%", "motion": "turns OH groups"}, {"frequency_cm-1": 851, "symmetry": "Ag", "relative_intensity": null, "raman_active": true, "kinetic_energy": "H 92%", "motion": "turns OH groups"}, {"frequency_cm-1": 3649, "symmetry": "Ag", "relative_intensity": null, "raman_active": true, "kinetic_energy": "H 94%", "motion": "stretches O–H"}, {"frequency_cm-1": 3650, "symmetry": "B3u (∥ a)", "relative_intensity": 40, "raman_active": false, "kinetic_energy": "H 94%", "motion": "stretches O–H"}, {"frequency_cm-1": 3651, "symmetry": "B1u (∥ c)", "relative_intensity": 12, "raman_active": false, "kinetic_energy": "H 94%", "motion": "stretches O–H"}, {"frequency_cm-1": 3654, "symmetry": "B2g", "relative_intensity": null, "raman_active": true, "kinetic_energy": "H 94%", "motion": "stretches O–H"}, {"frequency_cm-1": 3678, "symmetry": "B3u (∥ a)", "relative_intensity": 100, "raman_active": false, "kinetic_energy": "H 94%", "motion": "stretches O–H"}, {"frequency_cm-1": 3680, "symmetry": "Ag", "relative_intensity": null, "raman_active": true, "kinetic_energy": "H 94%", "motion": "stretches O–H"}, {"frequency_cm-1": 3682, "symmetry": "B1u (∥ c)", "relative_intensity": 2, "raman_active": false, "kinetic_energy": "H 94%", "motion": "stretches O–H"}, {"frequency_cm-1": 3700, "symmetry": "B2g", "relative_intensity": null, "raman_active": true, "kinetic_energy": "H 94%", "motion": "stretches O–H"}]}, "structure": {"cell": {"a": 12.559, "b": 3.53, "c": 6.11}, "sites": [["Yb", "4c", 0.0546, 0.25, 0.2515], ["O", "4c", 0.0453, 0.25, 0.8678], ["O", "4c", 0.4185, 0.25, 1.0014], ["H", "4c", 0.1165, 0.25, 0.8063], ["H", "4c", 0.3453, 0.25, 0.0515], ["Cl", "4c", 0.2869, 0.25, 0.6054]], "relaxed_in": "r²SCAN+rVV10", "starting_structure": "a calculated one from the Materials Project"}, "ground_state": {"method": "r²SCAN+rVV10", "program": "dft", "energy_above_hull_meV_per_atom": 0, "magnetic_order": "antiferromagnetic"}, "notes_on_the_results": {"notes": ["The second strongest line, at 602 cm⁻¹, is 81% as strong as the strongest, so a small error could make them change places.", "The Born charges, as means over directions and each element's atoms, are 3.70 for Yb, −1.71 for O, 0.52 for H and −1.33 for Cl. A line's dipole needn't follow from the mean Born charges, since their principal values run from −1.96 to −1.25 for O and from −1.65 to −0.89 for Cl."]}, "run_times": {"this_property": ["r²SCAN+rVV10 finite-difference Γ-point phonons with their ground state (24 atoms, 162 k-points, spin-polarised): 2.4 h on 16 vCPUs (Intel Xeon).", "r²SCAN+rVV10 single point with Berry-phase polarisation, 25 runs (24 atoms, 198 k-points, spin-polarised): 4.2 to 9.8 min each on 16 vCPUs (Intel Xeon), summing to 2.7 h.", "HSE06 single point (24 atoms, 30 k-points, spin-polarised): 8.5 min on 16 vCPUs (Intel Xeon).", "HSE06 DFPT permittivity and Born charges with their ground state (24 atoms, 30 k-points, spin-polarised): 25 min on 32 vCPUs (AMD EPYC).", "Together these used 98 vCPU-hours."]}}